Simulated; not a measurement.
{"formula": "AgCdGaF6", "space_group": "P-31c", "property": "electric field gradients and quadrupole couplings", "method": {"name": "r²SCAN", "program": "dft", "known_error": "In our tests on 74 crystals, 83 quadrupole couplings of various elements lay typically 10% from the measured ones, and within 25% four times in five, though small ones can be far off."}, "notes": ["The gradients are for atoms at rest. Vzz is the tensor's principal value of largest size. A coupling is the size of eQVzz/h, for the isotope's tabulated quadrupole moment Q (Stone, IAEA, INDC(NDS)-0833, 2021).", "The remaining notes are on the crystal's structure and ground state.", "r²SCAN puts Cu's and Ag's filled d levels too high, so such a compound's gap is typically 1 to 2 eV too narrow, and can close."], "caution": "Some of these results are doubtful; see the notes after them.", "values": {"sites": {"Ag": {"Vzz_1e21_V_per_m2": 1.64, "asymmetry": 0.0}, "Cd": {"Vzz_1e21_V_per_m2": 7.16, "asymmetry": 0.0}, "Ga": {"Vzz_1e21_V_per_m2": 1.19, "asymmetry": 0.0, "Vzz_axis": "along c", "isotope": "69Ga", "quadrupole_coupling_size_MHz": 4.91, "highest_NQR_line_MHz": 2.45}, "F": {"Vzz_1e21_V_per_m2": -7.73, "asymmetry": 0.95}}}, "structure": {"cell": {"a": 5.596, "c": 9.547}, "sites": [["Ag", "2b", 0, 0, 0], ["Cd", "2c", "1/3", "2/3", 0.25], ["Ga", "2d", "2/3", "1/3", 0.25], ["F", "12i", 0.0449, 0.3918, 0.6391]], "relaxed_in": "r²SCAN", "starting_structure": "a calculated one from the Alexandria database"}, "ground_state": {"method": "r²SCAN", "program": "dft", "energy_above_hull_meV_per_atom": 39, "magnetic_order": "none"}, "notes_on_the_results": {"notes": ["By Löwdin's projections, Ga's p orbital along the axis of Vzz holds 0.36 electrons, and the two across it 0.39 each on average. These counts move charge from anions to cations, so they compare only between sites with like neighbours, and to about 0.03 electron. In our tests an imbalance of under 0.2 electron followed the gradient poorly.", "Where the asymmetry is near 1, Vzz's sign and axis say little."]}, "run_times": {"this_property": ["r²SCAN single point with electric field gradients (18 atoms, 196 k-points): 17 s on 4 vCPUs (Intel Xeon).", "r²SCAN single point (18 atoms, 196 k-points): 27 s on 4 vCPUs (Intel Xeon).", "Together these used 2.9 vCPU-minutes."]}}